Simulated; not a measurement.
{"formula": "Ag3Au6Zn", "space_group": "P2_1/m", "property": "orbital make-up of the electronic states", "method": {"name": "r²SCAN, with Löwdin's projections of the states", "program": "our DFT code", "known_error": "In our tests on 61 crystals, our DFT code and VASP agreed within 0.05 eV on a centre and 1 point on a share nine times in ten, but another choice of orbitals often changes a share by 10 to 60% of itself, and typically moves a centre by 0.1 eV, or by 0.3 for an early metal's d and 0.7 for a metal's p."}, "notes": ["Our DFT code projects the states on free atoms' orbitals, made orthogonal by Löwdin's method, and our own script averages over energy, so counts and shares are approximate.", "A shell's centre is the mean energy of the middle 80% of its filled states, over all its element's atoms, and its marks are the means around their 10% and 90% points. Its count includes its share of the bonds, so a formally empty shell has one too.", "In our tests against measurement (in arXiv:1505.05245 and arXiv:2007.11150), r²SCAN put the d states of Zn and Cd 1.6 to 3.2 eV too high.", "Energies are from the Fermi level, and states are counted down to −12 eV, or −17 for Zn 3d. A shell may have gaps between its marks, so its centre is a mean and needn't be a level. Weight in a distant band can pull a mark far out, and the centre too.", "Densities of states are of both spins, and are converged to about 5%, except beside narrow peaks and in dips. Those at the Fermi level are averaged over about 0.1 eV, so beside a steep edge they take in its tail.", "These states are calculated without spin–orbit coupling, which would split Au 5d."], "caution": "Some of these results are doubtful; see the notes after them.", "values": {"filled_shells": {"Ag 4d": {"electrons_per_atom": 9.9, "centre_eV": -4.63, "lower_mark_eV": -6.2, "upper_mark_eV": -3.0}, "Au 5d": {"electrons_per_atom": 9.8, "centre_eV": -4.52, "lower_mark_eV": -6.4, "upper_mark_eV": -2.7}, "Zn 3d": {"electrons_per_atom": 10.0, "centre_eV": -7.81, "lower_mark_eV": -8.0, "upper_mark_eV": -6.7}}, "states_at_the_fermi_level_per_eV_per_atom": 0.28, "mean_states_per_eV_per_atom_in_ranges_from_the_fermi_level": {"−1.5 to 0 eV": 0.25, "−0.3 to 0 eV": 0.26, "0 to 0.3 eV": 0.28, "0 to 1.5 eV": 0.26}, "shares_at_the_fermi_level_percent": {"Au 5d": 18, "Ag 4d": 5, "the rest": 77}, "states_at_the_fermi_level_per_eV_per_atom_of_its_element": {"Ag 4d": 0.043, "Au 5d": 0.087, "Zn 3d": 0.005}}, "structure": {"cell": {"a": 9.161, "b": 4.104, "c": 9.1, "beta": 90.99}, "sites": [["Ag", "2e", 0.0113, 0.25, 0.2508], ["Ag", "2e", 0.4018, 0.25, 0.0518], ["Ag", "2e", 0.7921, 0.25, 0.8469], ["Au", "2e", 0.0986, 0.25, 0.9507], ["Au", "2e", 0.1923, 0.25, 0.6526], ["Au", "2e", 0.3199, 0.25, 0.3667], ["Au", "2e", 0.4936, 0.25, 0.7344], ["Au", "2e", 0.7004, 0.25, 0.1505], ["Au", "2e", 0.8927, 0.25, 0.5492], ["Zn", "2e", 0.6121, 0.25, 0.4427]], "relaxed_in": "r²SCAN", "starting_structure": "a calculated one from the Alexandria database"}, "ground_state": {"method": "r²SCAN", "program": "our DFT code", "energy_above_hull_meV_per_atom": 7, "magnetic_order": "none"}, "notes_on_the_results": {"notes": ["Within 1.5 eV of the Fermi level the density of states, per eV and atom and averaged over about 0.1 eV, is highest (0.29) at +0.05 eV. Within 1.5 eV of the Fermi level it is lowest (0.22) at −0.75 eV.", "The rest of the states lies in shells that aren't named, such as most elements' outer s, or in no orbital, as between the atoms. At the Fermi level it is so large that the named shells are a poor description. Most metals' empty p shells aren't projected on, so their neighbours' counts and shares take in part of that weight."]}, "run_times": {"this_property": ["Our DFT code, r²SCAN single point with density of states (20 atoms, 144 k-points, 896-point k-mesh for the density of states): 3.0 min on 16 vCPUs (Intel Xeon)."]}}